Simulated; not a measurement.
{"formula": "C10H8MnO6", "space_group": "C2/c", "property": "band gap and magnetic moments under pressure", "method": {"name": "r²SCAN+rVV10, from cells of slightly less and more volume with the shape and atoms relaxed, at 0 K", "program": "dft", "known_error": "In our tests of r²SCAN on nine mostly stiff crystals without moments, the gap's dE/d ln V was on average 1.0 eV from the measured one and its dE/dP 7 meV per GPa, though a soft crystal's error per GPa can be many times that, and those tests say nothing of a magnet's slopes."}, "notes": ["The remaining notes are on the crystal's structure and ground state.", "Without a U, the gap in r²SCAN+rVV10 of a compound with moments on an open d shell can be several times too narrow.", "r²SCAN+rVV10 can choose the wrong magnetic order, or give one to a crystal that really has none."], "caution": "Some of these results are doubtful; see the notes after them.", "values": {"gap_slope_with_pressure_meV_per_GPa": 75.2, "gap_slope_with_log_volume_eV": -0.78, "least_direct_gap_slope_with_log_volume_eV": -0.78, "log_moment_slope_with_log_volume": 0.06, "hydrostatic_bulk_modulus_GPa": 10.3}, "structure": {"cell": {"a": 16.601, "b": 8.506, "c": 7.215, "beta": 98.23}, "sites": [["Mn", "4e", 0, 0.0892, 0.25], ["H", "8f", 0.0469, 0.3945, 0.0245], ["H", "8f", 0.1336, 0.5066, 0.1258], ["H", "8f", 0.1465, 0.3256, 0.006], ["H", "8f", 0.2453, 0.1019, 0.7907], ["C", "8f", 0.1011, 0.1282, 0.6085], ["C", "8f", 0.1092, 0.3889, 0.0947], ["C", "8f", 0.1759, 0.1952, 0.5478], ["C", "8f", 0.1767, 0.2787, 0.3794], ["C", "8f", 0.2492, 0.168, 0.6644], ["O", "8f", 0.0313, 0.1619, 0.5206], ["O", "8f", 0.1051, 0.3041, 0.2648], ["O", "8f", 0.1093, 0.0363, 0.747]], "relaxed_in": "r²SCAN+rVV10", "starting_structure": "a measured one from the Crystallography Open Database"}, "ground_state": {"method": "r²SCAN+rVV10", "program": "dft", "energy_above_hull_meV_per_atom": 239, "band_gap_eV": 1.9, "magnetic_order": "antiferromagnetic"}, "notes_on_the_results": {"notes": ["With 2% less and more volume (steps of 0.02 in ln V), and the shape and atoms relaxed, in the same magnetic order, the pressure changes by +0.21 and −0.20 GPa, which is a bulk modulus of 10.3 GPa. Each 1% of volume changes a by −0.17%, b by 0.42% and c by 0.70%, and the angles too.", "The r²SCAN+rVV10 gap changes by +19 meV when squeezed and by −12 meV when stretched, so dE/d ln V is −0.78 eV and dE/dP is 75.2 meV per GPa. The two sides differ, so that slope is rough.", "The gap stays direct, so the least direct gap has nearly the same slope.", "The integral of the spin density's size, which is 0.20 μB per atom, changes by −0.14% when squeezed and by +0.11% when stretched, so d ln m/d ln V is 0.06.", "A slope of under 1 eV in the volume is within the method's error, so even its sign is unsure."]}, "run_times": {"this_property": ["r²SCAN+rVV10 relaxation in a fixed cell, 9 runs (50 atoms, 80 k-points, spin-polarised): from 89 s (8 steps) to 3.5 min (10 steps) on 16 vCPUs, summing to 22 min.", "r²SCAN+rVV10 single point with band energies, 3 runs (50 atoms, 80 k-points, bands at 33 k-points, spin-polarised): 38 to 57 s each on 16 vCPUs (AMD EPYC), summing to 2.4 min.", "Together these used 6.6 vCPU-hours."]}}